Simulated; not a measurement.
{"formula": "K(H2)(SH)", "space_group": "Pmc2_1", "property": "band gap", "method": {"name": "HSE06, without phonons or spin–orbit coupling, but for the values that name the coupling", "program": "dft", "known_error": "In our tests on crystals other than halides to which it gave 4 to 6 eV, HSE06 missed 14 measured band gaps by 0.4 eV on average, nearly always too narrow, and 28 edges of absorption by as much, either way."}, "notes": ["Coordinates of k are in the reciprocal axes of the conventional cell."], "structure": {"cell": {"a": 4.407, "b": 9.395, "c": 4.668}, "sites": [["K", "2a", 0, 0.1758, 0], ["H", "2b", 0.5, 0.0398, 0.3588], ["H", "2b", 0.5, 0.3898, 0.0761], ["H", "2b", 0.5, 0.4367, 0.9464], ["S", "2b", 0.5, 0.166, 0.5]], "relaxed_in": "r²SCAN+rVV10", "starting_structure": "a calculated one from the Alexandria database"}, "values": {"band_gap_eV": 4.7, "gap_type": "indirect", "valence_top_at": "Γ", "conduction_bottom_at": "zone-boundary point k = (0.5, 0.5, 0)", "least_direct_gap_eV": 4.94, "least_direct_gap_at": "zone-boundary point k = (0, 0.5, 0)", "band_gap_with_spin_orbit_eV": 4.7}, "ground_state": {"method": "r²SCAN+rVV10", "program": "dft", "energy_above_hull_meV_per_atom": 43, "band_gap_eV": 4.08, "magnetic_order": "none"}, "notes_on_the_results": {"notes": ["Spin–orbit coupling doesn't change the gap in r²SCAN on this structure, and so is taken not to change HSE06's."]}, "run_times": {"this_property": ["HSE06 single point with band energies (10 atoms, 24 k-points, bands at 3 k-points): 4 s on 16 vCPUs (AMD EPYC).", "r²SCAN single point, 2 runs (10 atoms): 8 s (48 k-points) and 14 s (196 k-points) on 4 vCPUs (Intel Xeon).", "r²SCAN single point with band energies, 3 runs (10 atoms, 48 k-points): from 7 s (bands at 7 k-points) to 18 s (bands at 95 k-points) on 4 vCPUs (Intel Xeon), summing to 35 s.", "r²SCAN+SOC single point with band energies (10 atoms, 48 k-points, with a search for the band edges over many further k-points): 7 s on 16 vCPUs (AMD EPYC).", "Together these used 6.7 vCPU-minutes.", "Of these, the runs added for a study of the band edges with spin–orbit coupling (methods run: r²SCAN, r²SCAN+SOC) used 5.7 vCPU-minutes.", "A calculation may also rest on runs that weren't added for it."]}}